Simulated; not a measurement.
{"formula": "K3GeO3(NH2)", "space_group": "P-1", "property": "electric field gradients and quadrupole couplings", "method": {"name": "r²SCAN", "program": "dft", "known_error": "In our tests on 74 crystals, 83 quadrupole couplings of various elements lay typically 10% from the measured ones, and within 25% four times in five, though small ones can be far off."}, "notes": ["The gradients are for atoms at rest. Vzz is the tensor's principal value of largest size. A coupling is the size of eQVzz/h, for the isotope's tabulated quadrupole moment Q (Stone, IAEA, INDC(NDS)-0833, 2021). A site's number counts its element's sites in the structure's order.", "Our tests had no ²H, and no ¹⁴N in a molecule. Where water or a CH₃, NH₃ or NH₄ group turns, a measured coupling is an average, and can be far smaller.", "The remaining notes are on the crystal's structure and ground state.", "The gap in r²SCAN is typically 20 to 30% too narrow, by our tests."], "structure": {"cell": {"a": 6.36, "b": 6.663, "c": 7.18, "alpha": 96.88, "beta": 102.04, "gamma": 91.74}, "sites": [["K", "2i", 0.1522, 0.1969, 0.4831], ["K", "2i", 0.2176, 0.5216, 0.8702], ["K", "2i", 0.2638, 0.0889, 0.0285], ["Ge", "2i", 0.2904, 0.7039, 0.3076], ["O", "2i", 0.0676, 0.8477, 0.2386], ["O", "2i", 0.2237, 0.4442, 0.2418], ["O", "2i", 0.4951, 0.2192, 0.7925], ["N", "2i", 0.356, 0.7486, 0.5821], ["H", "2i", 0.4019, 0.8976, 0.6318], ["H", "2i", 0.4866, 0.6686, 0.6344]], "relaxed_in": "r²SCAN", "starting_structure": "a calculated one from the Materials Project"}, "values": {"sites": {"K1": {"Vzz_1e21_V_per_m2": -2.78, "asymmetry": 0.76, "isotope": "39K", "quadrupole_coupling_size_MHz": 4.06, "highest_NQR_line_MHz": 2.21}, "K2": {"Vzz_1e21_V_per_m2": 1.76, "asymmetry": 0.61, "isotope": "39K", "quadrupole_coupling_size_MHz": 2.57, "highest_NQR_line_MHz": 1.36}, "K3": {"Vzz_1e21_V_per_m2": -2.78, "asymmetry": 0.64, "isotope": "39K", "quadrupole_coupling_size_MHz": 4.05, "highest_NQR_line_MHz": 2.16}, "Ge": {"Vzz_1e21_V_per_m2": 5.41, "asymmetry": 0.06, "isotope": "73Ge", "quadrupole_coupling_size_MHz": 25.7, "highest_NQR_line_MHz": 4.27}, "O1": {"Vzz_1e21_V_per_m2": 8.47, "asymmetry": 0.11, "isotope": "17O", "quadrupole_coupling_size_MHz": 5.24, "highest_NQR_line_MHz": 1.57}, "O2": {"Vzz_1e21_V_per_m2": 8.6, "asymmetry": 0.13, "isotope": "17O", "quadrupole_coupling_size_MHz": 5.32, "highest_NQR_line_MHz": 1.59}, "O3": {"Vzz_1e21_V_per_m2": 8.21, "asymmetry": 0.13, "isotope": "17O", "quadrupole_coupling_size_MHz": 5.08, "highest_NQR_line_MHz": 1.52}, "N": {"Vzz_1e21_V_per_m2": -6.06, "asymmetry": 0.43, "Vzz_axis": "at 71° to the line to its nearest atom, an H", "isotope": "14N", "quadrupole_coupling_size_MHz": 2.99, "highest_NQR_line_MHz": 2.57}, "H1": {"Vzz_1e21_V_per_m2": 3.33, "asymmetry": 0.13, "isotope": "2H", "quadrupole_coupling_size_MHz": 0.23, "highest_NQR_line_MHz": 0.181}, "H2": {"Vzz_1e21_V_per_m2": 3.05, "asymmetry": 0.11, "isotope": "2H", "quadrupole_coupling_size_MHz": 0.211, "highest_NQR_line_MHz": 0.164}}}, "ground_state": {"method": "r²SCAN", "program": "dft", "energy_above_hull_meV_per_atom": 0, "magnetic_order": "none"}, "notes_on_the_results": {"notes": ["By Löwdin's projections, N's p orbital along the axis of Vzz holds 1.76 electrons, and the two across it 1.36 each on average. These counts move charge from anions to cations, so they compare only between sites with like neighbours, and to about 0.03 electron. In our tests such counts followed large changes of a gradient, but not always those of about 10%."]}, "run_times": {"this_property": ["r²SCAN single point with electric field gradients (20 atoms, 144 k-points): 12 s on 16 vCPUs (AMD EPYC).", "r²SCAN single point (20 atoms, 144 k-points): 16 s on 16 vCPUs (AMD EPYC).", "Together these used 7.5 vCPU-minutes."]}}